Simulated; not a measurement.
{"fragment": "CCCCC", "formula": "C5", "covered_by": "I*, 3 in the cell, or 3.3 a nm²", "face": "CoAl(110)", "about": "Part of a network of reactions for the thermal atomic layer deposition of CoAl on itself. The slab was cut from the crystal at rev-vdW-DF2's lattice (a = 2.839 Å), and is 6.2 Å thick, with its lowest 50% of atoms held and Al and Co outermost. It's the face that NiAl and RhAl have lowest in rev-vdW-DF2, and its surface energy is 5% above that of CoAl's own lowest, (210), at the middle of the film's range of chemical potentials. In rev-vdW-DF2's tests of this slab with Cl, CO and an adatom, a finer k-mesh than the energies' moved an energy of adsorption by up to 0.02 eV (0.8%), a wider cell (where the site was the same) by 0.006 eV (0.3%), and more held layers by 0.04 eV (1.9%), where the percentages are of those energies' mean size. The clean slab has no moment in rev-vdW-DF2, but r²SCAN+rVV10 has a magnetic state that is 41 meV an atom lower, which isn't used.", "method": "Plane-wave PAW DFT in our DFT code. rev-vdW-DF2 made the structures and vibrations, from starts that learned potentials proposed, and r²SCAN+rVV10, optB88-vdW and RPBE are single points on those structures. optB88-vdW is close kin to rev-vdW-DF2, so their agreement shows little. RPBE has no dispersion, so it binds large fragments too weakly, to the slab and to each other. A star marks what is adsorbed. Energies are electronic, with no zero-point energy unless they say so. PET-MAD ran with D3 dispersion. The slab is Al32Co32, with its lowest 32 atoms held, in a cell of 0.91 nm² by 22.5 Å, with a dipole correction. Its k-mesh is 2×2 shifted for structures and 3×3 shifted for energies, which are extrapolated from a Gaussian smearing of 0.2 eV. Each energy had a search for lower electronic states. rev-vdW-DF2's also tested for a magnet, and the other methods have spin only where it found one. In a bond or a structure the slab's atoms are marked (s) and the layer's (l), and z is from the slab's highest atom under the layer alone. Atoms count as bonded within 1.22 times the sum of their covalent radii plus 0.1 Å, and hollows of different stacking aren't told apart. Wavenumbers are with the slab held still, so by the reduced mass the stretch of a bond to one of its atoms is too low, by up to about half where that atom is much the lighter. The layer is held still too, so the stretch of a heavy atom's bond to one of its light atoms can be several times too low. The layer's copies are spectators, and whatever the equation names is added to them. Every structure has that same count, which stay whole on the slab but are arranged anew, and its energy is taken against the layer alone, as its own search arranged it, which needn't be the lowest way. What is added can squeeze the spectators into the rest of a small cell, which can cost more than on a wide face at this coverage. Only a metal atom that is added, bare or in a complex, may bond to spectators, and not if one of its ligands is their like. Any other bond to one counts as another species, and so as another step. Whether such a layer would form, or last at a process's temperature, isn't tested here.", "the_layer_alone_in_rev-vdW-DF2": {"copies_by_their_bonds": {"I to 2 Al and 2 Co": 3}}, "known_errors": ["Against 9 binding energies of H, O and small molecules on Ru, Rh and Ir, derived from measurements, the mean absolute error was 0.33 eV (29% of the mean size) in rev-vdW-DF2, 0.49 (43%) in r²SCAN+rVV10, 0.33 (29%) in optB88-vdW and 0.29 (25%) in RPBE. In rev-vdW-DF2, all of them were too strong. RPBE's error is mostly that of NH₃ and two alkanes, which it binds too weakly or not at all. In rev-vdW-DF2, 7 differences between them of over 0.2 eV (0.61 on average) were 25% off, and 100% had the right sign. So rev-vdW-DF2 missed our pass mark (0.2 eV and 25%, with differences under 50% off and 85% right in sign). Trends between faces are barely tested. No measured case had a halogen, a precursor or a large ligand, or was on Mo or a compound.", "No measured case had B, Si, P, a bare cluster or a C–C scission, and the error in an energy of formation grows with each atom.", "That check is of clean faces. Among spectators only two values were checked, water's binding among O on Ru and CO's barrier to burning among O on Rh (with 0.44 of a layer, against the measured 0.5), and the mean absolute error was 0.18 eV (20% of the mean size) in rev-vdW-DF2, 0.33 (37%) in r²SCAN+rVV10, 0.18 (21%) in optB88-vdW and 0.27 (30%) in RPBE. These are too few for a pass.", "A lower arrangement may exist. A fragment that is no step's reactant has seldom had such a start.", "Of 161 random states and tops on covered faces, a search twice as long from another seed found one lower by over 0.1 eV for 29 (18%), by 1.12 eV at most, and only a higher one for 25. It found one for 1 of the 2 that had none.", "In 14 random cases with no spin in the narrower cells, VASP's r²SCAN+rVV10 gave the saddles' heights over their two ends within 0.008 eV of this program's on average (1.0% of their mean size), and 0.04 eV at worst."], "search": "The learned potential PET-MAD relaxed 72 starts, and then 32 changes to the lowest. Some were set aside, as it broke up (1 start); it bonded to a spectator (1 start). Another learned potential relaxed the lowest again. DFT relaxed 5 of the proposed structures.", "reaction": "5 CH4(g) → CCCCC* + 10 H2(g)", "its_energy_eV": {"covered": {"rev-vdW-DF2": 9.26, "r²SCAN+rVV10": 10.0, "optB88-vdW": 9.28, "RPBE": 10.99, "range": "1.73 eV, 18% of their mean size (0.74 eV without RPBE)", "signs": "agree"}, "clean": {"rev-vdW-DF2": 8.32, "r²SCAN+rVV10": 9.06, "optB88-vdW": 8.39, "RPBE": 9.91}}, "rise_from_the_clean_face_eV": {"rev-vdW-DF2": 0.94, "r²SCAN+rVV10": 0.94, "optB88-vdW": 0.89, "RPBE": 1.08, "range": "0.19 eV, 20% of their mean size (0.05 eV without RPBE)", "signs": "agree"}, "in_rev-vdW-DF2": {"bonded": "C to 1 Al and 2 Co (×2); C to 1 Al (×2); C to 2 Al and 2 Co", "bonded_on_the_clean_face": "C to 1 Al and 2 Co (×3); C to 1 Co (×2)", "bonds_to_the_slab_Å": {"C1–Al(s)": [1.92], "C1–Co(s)": [2.07, 2.07], "C2–Co(s)": [2.16, 2.16], "C2–Al(s)": [2.31], "C3–Al(s)": [2.35], "C4–Al(s)": [2.23], "C5–Co(s)": [1.93, 1.93], "C5–Al(s)": [2.1, 2.15]}, "own_bonds_Å": {"C1–C2": 1.33, "C2–C3": 1.37, "C3–C4": 1.28, "C4–C5": 1.38}, "bader_charge_e": -2.61, "bader_charges_e": {"C1": -0.77, "C2": -0.44, "C3": -0.1, "C4": -0.31, "C5": -0.99}, "work_function_eV": {"the_layer_alone": 4.6, "with_it": 4.73}, "wavenumbers_cm-1": "155 262 281 287 289 342 348 434 462 475 579 873 1194 1659 1754", "to_the_nearest_spectators_Å": ["C4–I(l) 3.47", "C4–I(l) 3.47", "C5–I(l) 4.02"], "structure_Å": "C1 0.00 0.00 1.30; C2 1.07 -0.76 1.54; C3 2.07 -1.46 2.16; C4 3.08 -2.18 1.87; C5 3.88 -2.74 0.89; Al(s) -1.18 0.83 0.02; Co(s) -0.10 -1.51 -0.12; Co(s) 1.39 0.59 -0.12; Al(s) 2.35 -1.66 -0.16; Al(s) 5.41 -3.83 -0.04; Co(s) 4.91 -1.38 -0.01; Co(s) 2.93 -4.17 -0.01; I(l) 5.90 -0.17 2.14; I(l) 2.12 -5.50 2.14; I(l) 7.01 -4.95 2.11"}, "run_times": ["a search for a fragment's layers with the learned potential PET-MAD (74 atoms): 1,195 s on 16 vCPUs (AMD EPYC).", "anneals by molecular dynamics, and relaxations with a learned potential, and not DFT (67 atoms): 94 s on one shared H100.", "relaxations with a learned potential, and not DFT, 2 runs (67 to 72 atoms): 1 to 2 s each on one shared H100.", "rev-vdW-DF2 relaxation of a slab in our DFT code, 9 runs (67 to 72 atoms): 37 to 124 s each on 16 vCPUs (AMD EPYC, Intel Xeon).", "rev-vdW-DF2 single point on a slab in our DFT code, with a search for lower electronic states, 4 runs (67 to 72 atoms): 28 to 742 s each on 16 vCPUs (AMD EPYC, Intel Xeon).", "a search for a fragment's poses with the learned potential PET-MAD (69 atoms): 528 s on 16 vCPUs (AMD EPYC).", "a search for a fragment's poses among spectators with the learned potential PET-MAD (72 atoms): 191 s on 16 vCPUs (AMD EPYC).", "r²SCAN+rVV10 single point on a slab in our DFT code, with a search for lower electronic states, 2 runs (67 to 72 atoms): 112 to 205 s each on 16 vCPUs (AMD EPYC, Intel Xeon).", "optB88-vdW single point on a slab in our DFT code, with a search for lower electronic states, 2 runs (67 to 72 atoms): 40 to 41 s each on 16 vCPUs (AMD EPYC).", "RPBE single point on a slab in our DFT code, with a search for lower electronic states, 2 runs (67 to 72 atoms): 30 to 31 s each on 16 vCPUs (AMD EPYC).", "rev-vdW-DF2 force constants of an adsorbate by finite differences in our DFT code (72 atoms): 968 s on 16 vCPUs (Intel Xeon)."]}